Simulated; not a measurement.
{"formula": "Ca2Cu3Ge2", "space_group": "C2/m", "property": "orbital make-up of the electronic states", "method": {"name": "r²SCAN, with Löwdin's projections of the states", "program": "our DFT code", "known_error": "In our tests on 61 crystals, our DFT code and VASP agreed within 0.05 eV on a centre and 1 point on a share nine times in ten, but another choice of orbitals often changes a share by 10 to 60% of itself, and typically moves a centre by 0.1 eV, or by 0.3 for an early metal's d and 0.7 for a metal's p."}, "notes": ["Our DFT code projects the states on free atoms' orbitals, made orthogonal by Löwdin's method, and our own script averages over energy, so counts and shares are approximate.", "A shell's centre is the mean energy of the middle 80% of its filled states, over all its element's atoms, and its marks are the means around their 10% and 90% points. Its count includes its share of the bonds, so a formally empty shell has one too.", "Energies are from the Fermi level, and states are counted down to −12 eV, or −17 for Ge 4s and Ge 4p. A shell may have gaps between its marks, so its centre is a mean and needn't be a level. Weight in a distant band can pull a mark far out, and the centre too.", "Densities of states are of both spins, and are converged to about 5%, except beside narrow peaks and in dips. Those at the Fermi level are averaged over about 0.1 eV, so beside a steep edge they take in its tail.", "The rest of the states lies in shells that aren't named, such as most elements' outer s, or in no orbital, as between the atoms. Most metals' empty p shells aren't projected on, so their neighbours' counts and shares take in part of that weight.", "The empty d shell of Ca is projected on for the shares, and not for the counts.", "The d shell of Ca is wide enough to take in part of the neighbours' states, so its weight at the Fermi level can be too high."], "values": {"filled_shells": {"Cu 3d": {"electrons_per_atom": 9.8, "centre_eV": -3.22, "lower_mark_eV": -4.1, "upper_mark_eV": -2.3}, "Ge 4s": {"electrons_per_atom": 1.7, "centre_eV": -8.57, "lower_mark_eV": -10.2, "upper_mark_eV": -3.0}, "Ge 4p": {"electrons_per_atom": 3.7, "centre_eV": -2.77, "lower_mark_eV": -5.3, "upper_mark_eV": -0.7}}, "states_at_the_fermi_level_per_eV_per_atom": 0.29, "mean_states_per_eV_per_atom_in_ranges_from_the_fermi_level": {"−1.5 to 0 eV": 0.45, "−0.3 to 0 eV": 0.24, "0 to 0.3 eV": 0.39, "0 to 1.5 eV": 0.37}, "shares_at_the_fermi_level_percent": {"Ge 4p": 38, "Ca 3d": 26, "Cu 3d": 15, "Ge 4s": 4, "the rest": 17}, "states_at_the_fermi_level_per_eV_per_atom_of_its_element": {"Ca 3d": 0.27, "Cu 3d": 0.1, "Ge 4s": 0.039, "Ge 4p": 0.38}}, "structure": {"cell": {"a": 10.433, "b": 4.145, "c": 6.487, "beta": 115.48}, "sites": [["Ca", "4i", 0.3519, 0, 0.2423], ["Cu", "2a", 0, 0, 0], ["Cu", "4i", 0.099, 0, 0.418], ["Ge", "4i", 0.3606, 0, 0.7633]], "relaxed_in": "r²SCAN", "starting_structure": "a calculated one from the Alexandria database"}, "ground_state": {"method": "r²SCAN", "program": "our DFT code", "energy_above_hull_meV_per_atom": 107, "magnetic_order": "none"}, "notes_on_the_results": {"notes": ["Within 1.5 eV of the Fermi level the density of states, per eV and atom and averaged over about 0.1 eV, is highest (0.73) at −1.35 eV. Within 1.5 eV of the Fermi level it is lowest (0.23) at −0.20 eV."]}, "run_times": {"this_property": ["Our DFT code, r²SCAN single point with density of states, 2 runs (7 atoms, 486 k-points, 3,179-point k-mesh for the density of states): 21 to 35 s each on 16 vCPUs (AMD EPYC).", "Of these, the runs added for the analysis of the shells (methods run: r²SCAN) used 9.3 vCPU-minutes.", "Of these, the runs added for the analysis of the Fermi level (methods run: r²SCAN) used 5.6 vCPU-minutes.", "A calculation may also rest on runs that weren't added for it."]}}